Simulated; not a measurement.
{"formula": "In4As3P", "space_group": "Pmm2", "property": "point defect", "of": {"defect": "Tm on In's site", "site": ["In", "1b", 0, 0.5, 0.0151]}, "method": {"name": "HSE06 supercell at one k-point, with the atoms held where r²SCAN+rVV10 left them after a search in PBEsol, and corrected for its size, with the 4f electrons of Tm held in the core, as many as Tm³⁺ has", "program": "VASP 6.6.1, with our DFT code for the band gap and the permittivities, and pydefect 0.10.1 for the correction", "known_error": "This sort of defect wasn't checked systematically, but donors' levels deeper than 0.1 eV were 0.3 eV from measured ones on average, and anion vacancies' 0.5 eV; any level at which the 4f shell of Tm gains or loses an electron is missing, and so is any charge that needs one."}, "notes": ["VASP then ran HSE06 on one of the defect's structures and on the perfect cell, with the atoms held. Those are the states that were stable in r²SCAN or might become so, and the hybrid hasn't tested any other charge. The valence-band top is the perfect cell's highest level, moved by r²SCAN's step from its k-point to the true top, and the gap of 0.6 eV is HSE06's by our DFT code.", "The 4f electrons of Tm are held in the core, so any band edge, level or trapping that they would bring is left out.", "An electron that might trap itself beside it wasn't sought. Only the nearest neighbours are listed, so longer bonds may be left out."], "caution": "Some of these results are doubtful; see the notes after them.", "structure": {"cell": {"a": 4.264, "b": 8.531, "c": 6.032}, "sites": [["In", "1a", 0, 0, 0], ["In", "1b", 0, 0.5, 0.0151], ["In", "2h", 0.5, 0.2559, 0.4998], ["As", "1c", 0.5, 0, 0.2544], ["As", "2g", 0, 0.2536, 0.7538], ["P", "1d", 0.5, 0.5, 0.2532]], "relaxed_in": "r²SCAN+rVV10", "starting_structure": "a calculated one from the Materials Project"}, "values": {"host_band_gap_eV": 0.64, "stable_charges": [0], "transition_levels": []}, "ground_state": {"method": "r²SCAN+rVV10", "program": "our DFT code", "energy_above_hull_meV_per_atom": 2, "magnetic_order": "none"}, "notes_on_the_results": {"notes": ["Charges from +2 to −2 were calculated, in a supercell of 48 atoms whose images lie 10.4 Å apart. There, at one mean-value k-point, away from Γ, VASP relaxed 19 defect structures with PBEsol, and then, with r²SCAN+rVV10, the best at each charge that the defect held. A relaxation stops, often at its first step in the second functional, once it is predicted to gain under 4 meV more in the first or 8 meV in the second, and that gain is counted. One that runs out of steps may have up to 50 meV left. The size correction (after Kumagai and Oba) uses a static permittivity of 13.7 to 14.4 by axis, from our DFT code's perturbation theory with r²SCAN. That functional gives this crystal a direct gap of only 0.36 eV, so the permittivity is a rough one, from a coarse k-mesh that avoids the points of high symmetry. Of three sites it is on the one that is lowest at a charge of 0, by 0.12 and 0.23 eV in PBEsol. Its other charges were started only there, and on another site its levels may differ.", "The defect is neutral at every Fermi level, with no level found in the gap. No positive state was found to be stable in the gap. No negative state was found to be stable in the gap.", "Counting from the valence-band top, the study from r²SCAN+rVV10's energies, in the same gap, has no level in the gap.", "At a charge of 0, it has 2 P at 2.66 Å and 2 As at 2.72 Å, where In had 2 P at 2.57 Å and 2 As at 2.63 Å.", "The remaining notes are on the crystal's structure and ground state.", "In r²SCAN+rVV10, a gap as narrow as this crystal's is often half the real one, or less."]}, "run_times": {"this_property": ["Our DFT code, r²SCAN single point, 2 runs (8 atoms): 10 s (54 k-points) and 20 s (180 k-points) on 4 vCPUs (AMD EPYC).", "Our DFT code, r²SCAN single point with band energies (8 atoms, 108 k-points, bands at 135 k-points): 10 s on 16 vCPUs (AMD EPYC).", "Our DFT code, r²SCAN single point with band energies, 3 runs (8 atoms, 108 k-points): from 10 s (bands at 4 k-points) to 14 s (bands at 17 k-points) on 4 vCPUs (AMD EPYC), summing to 35 s.", "Our DFT code, HSE06 single point with band energies (8 atoms, 108 k-points, bands at 3 k-points): 2.3 min on 16 vCPUs (AMD EPYC).", "Our DFT code, r²SCAN DFPT permittivity and Born charges with their ground state (8 atoms, 54 k-points): 87 s on 16 vCPUs (AMD EPYC).", "Our DFT code, r²SCAN DFPT Γ-point phonons with their ground state (8 atoms, 54 k-points): 7.7 min on 16 vCPUs (AMD EPYC).", "pydefect, finite-size charge corrections, 17 runs: 2 to 4 s each on 4 vCPUs (AMD EPYC), summing to 45 s.", "Its runs, timed or not, include those on the perfect crystal, and the semilocal search for the defect's structures."]}}